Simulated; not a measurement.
{"formula": "K2GeAs2", "space_group": "Ibam", "property": "self-trapping of a carrier as a small polaron", "of": {"carrier": "electron"}, "method": {"name": "r²SCAN+rVV10 supercell at one k-point, searched from several distortions in PBEsol, with the carrier's self-interaction avoided by taking its energy from an orbital of the distorted, neutral cell and its forces from a run with a twentieth of it", "program": "VASP 6.6.1, with our DFT code for the permittivities", "known_error": "In 34 cases in oxides and halides, of which only three were free holes, it agreed with measurement on whether a carrier traps itself."}, "notes": ["A starting distortion around a single atom was calculated for K and Ge, and for no other element."], "caution": "The crystal's structure or ground state is in some doubt; see the notes after the results.", "structure": {"cell": {"a": 6.957, "b": 13.291, "c": 6.528}, "sites": [["K", "8j", 0.1662, 0.3575, 0], ["Ge", "4a", 0, 0, 0.25], ["As", "8j", 0.1736, 0.1039, 0]], "relaxed_in": "r²SCAN+rVV10", "starting_structure": "a measured one from the Crystallography Open Database"}, "values": {"trapping_energy_eV": 0.0}, "ground_state": {"method": "r²SCAN+rVV10", "program": "our DFT code", "energy_above_hull_meV_per_atom": 0, "magnetic_order": "none"}, "notes_on_the_results": {"notes": ["The supercell has 50 atoms, and its images lie 12.3 Å apart. In that cell, at one mean-value k-point, away from Γ, VASP relaxed three starting distortions with PBEsol, in which none bound the electron, and then the likeliest of them with r²SCAN+rVV10. In r²SCAN+rVV10, at that k-point, the undistorted cell's lowest empty orbital is 40% on As, 32% on K and 27% on Ge, counting only what lies within spheres about the atoms, which would miss much of it if it is s-like.", "No self-trapped electron was found. From the likeliest starting structure it spread too far to count as localised in both functionals, even when the forces that it exerts on the atoms were artificially increased. So the trapping energy is given as 0. A large polaron, wider than the cell, isn't ruled out.", "The remaining notes are on the crystal's structure and ground state.", "At its size, the gap in r²SCAN+rVV10 is typically 20 to 40% too narrow, by our tests, and can be under half the real one."]}, "run_times": {"this_property": ["Our DFT code, r²SCAN single point, 2 runs (10 atoms): 6 s (32 k-points) and 16 s (128 k-points) on 4 vCPUs (AMD EPYC).", "Our DFT code, r²SCAN single point with band energies, 3 runs (10 atoms, 32 k-points): from 12 s (bands at 17 k-points) to 22 s (bands at 61 k-points) on 4 vCPUs (AMD EPYC), summing to 46 s.", "Our DFT code, r²SCAN DFPT Γ-point phonons, permittivity and Born charges with their ground state (10 atoms, 75 k-points, further k-points of its own for the field's response): 53 s on 16 vCPUs (Intel Xeon).", "pydefect, finite-size charge corrections: 2 s on 4 vCPUs (Intel Xeon)."]}}